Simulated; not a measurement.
{"formula": "SnSiO3", "space_group": "P2/c", "property": "refractive index and optical absorption", "method": {"name": "r²SCAN by independent particles, moved to HSE06's gap, without excitons, local fields, phonons or spin–orbit coupling", "program": "dft", "known_error": "In our tests on 54 crystals with direct gaps over 1.2 eV, it missed the refractive index measured below the gap by 3% on average, while Abbe numbers were about a quarter too high, and absorption near the edge was often only half the measured."}, "notes": ["The onsets share the error of HSE06's gap. In our tests on 31 oxides and halides of Zn, Cd, Ga, In, Ge, Sn or Sb, HSE06's gap was nearly always narrower than the measured one, by 0.55 eV on average.", "Coordinates of k are in the reciprocal axes of the conventional cell.", "The remaining notes are on the crystal's structure and ground state.", "The gap in r²SCAN is typically 20 to 30% too narrow, by our tests."], "structure": {"cell": {"a": 11.492, "b": 6.965, "c": 13.044, "beta": 121.28}, "sites": [["Sn", "4g", 0.1314, 0.4574, 0.1754], ["Sn", "4g", 0.2191, 0.1782, 0.8918], ["Sn", "4g", 0.4254, 0.1276, 0.3305], ["Si", "4g", 0.1443, 0.0936, 0.5994], ["Si", "4g", 0.2542, 0.3205, 0.4525], ["Si", "4g", 0.4607, 0.3705, 0.843], ["O", "2a", 0, 0, 0], ["O", "2f", 0.5, 0.724, 0.25], ["O", "4g", 0.1257, 0.2273, 0.6944], ["O", "4g", 0.1527, 0.4677, 0.3476], ["O", "4g", 0.188, 0.2468, 0.5296], ["O", "4g", 0.253, 0.0732, 0.1667], ["O", "4g", 0.2862, 0.1359, 0.3946], ["O", "4g", 0.3563, 0.4505, 0.2824], ["O", "4g", 0.3943, 0.4402, 0.541], ["O", "4g", 0.3967, 0.1991, 0.8823]], "relaxed_in": "r²SCAN", "starting_structure": "a calculated one from the Materials Project"}, "values": {"refractive_index_at_long_wavelengths": 1.91, "electronic_permittivity": 3.67, "refractive_index_at_589_nm": 1.97, "refractive_index_at_589_nm_by_polarisation": {"nearly perpendicular to the bc plane": 1.94, "along b": 1.97, "at 9° from c": 2.01}, "birefringence_at_long_wavelengths": 0.053, "birefringence_at_589_nm": 0.071, "abbe_number": 21, "onset_of_direct_absorption_at_1_per_μm_eV": 3.61, "onset_above_band_gap_eV": 0.15, "onset_of_direct_absorption_at_10_per_μm_eV": 4.33, "direct_absorption_at_589_nm_per_μm": 0, "efficiency_of_an_ideal_solar_cell_0.5_μm_thick_by_direct_absorption_percent": 0.8}, "ground_state": {"method": "r²SCAN", "program": "dft", "energy_above_hull_meV_per_atom": 38, "magnetic_order": "none"}, "notes_on_the_results": {"notes": ["Every transition is moved up by 0.62 eV, which makes the least direct gap 3.45 eV, as in HSE06. That is also its band gap.", "The transition across r²SCAN's least direct gap, at the zone-boundary point k = (0, 0.5, 0), is forbidden or nearly so: its Kane energy 2|p|²/m is under 0.01 eV. The first transition at that point whose mean Kane energy is 1 eV or more lies 0.88 eV higher.", "Some polarisation reaches 1 per μm at 3.55 eV, and at 4.17 eV all of them do, a spread of 0.62 eV. The first polarisation lies nearly perpendicular to the ab plane and the last along b, 90° apart.", "Up to 10 eV, the mean ε₂, smoothed by 0.1 eV, has peaks of 3.5 at 5.4 eV, 3.5 at 6.3 eV and 3.6 at 7.6 eV."]}, "run_times": {"this_property": ["HSE06 single point with band energies (60 atoms, 12 k-points, bands at 7 k-points): 62 s on 32 vCPUs (Intel Xeon).", "r²SCAN single point with independent-particle optics (60 atoms, 24 k-points, 12-point k-mesh for the optics, 402 bands, k·p interpolation between the k-points): 72 s on 16 vCPUs (AMD EPYC).", "r²SCAN single point with independent-particle optics (60 atoms, 24 k-points, 1 k-point for the optics, 95 empty bands): 42 s on 16 vCPUs (AMD EPYC).", "Together these used 63 vCPU-minutes."]}}